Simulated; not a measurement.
{"formula": "MgZrIrAl", "space_group": "F-43m", "property": "electronic permittivity and Born charges", "method": {"name": "HSE06 perturbation theory, with the ions held, on the structure from r²SCAN", "program": "dft", "known_error": "In our tests of HSE06 on 19 crystals without moments, the electronic permittivity was typically 2% from the measured one, and at worst 35% too low."}, "notes": ["The indices and the reflectance, at normal incidence, hold well below the gap and above the vibrations, and the polarisability is by Clausius and Mossotti's relation.", "The structure's stability wasn't tested in HSE06.", "The values leave out spin–orbit coupling.", "The remaining notes are on the crystal's structure and ground state.", "In an intermetallic compound, boride, carbide or silicide of a transition metal, the gap in r²SCAN can be too wide as well as too narrow."], "caution": "Some of these results are doubtful; see the notes after them.", "values": {"electronic_permittivity": 16.5, "refractive_index": 4.06, "principal_refractive_indices": [4.057, 4.057, 4.057], "birefringence": 0.0, "reflectance_below_the_gap": 0.365, "electronic_polarisability_Å3_per_formula_unit": 13.2, "electronic_permittivity_tensor": [[16.5, 0, 0], [0, 16.5, 0], [0, 0, 16.5]], "born_charges_e": [{"site": "Mg", "mean": 2.36}, {"site": "Zr", "mean": 2.24}, {"site": "Ir", "mean": -6.37}, {"site": "Al", "mean": 1.77}]}, "structure": {"cell": {"a": 6.422}, "sites": [["Mg", "4a", 0, 0, 0], ["Zr", "4c", 0.25, 0.25, 0.25], ["Ir", "4b", 0.5, 0.5, 0.5], ["Al", "4d", 0.75, 0.75, 0.75]], "relaxed_in": "r²SCAN", "starting_structure": "a calculated one from the Open Quantum Materials Database"}, "ground_state": {"method": "r²SCAN", "program": "dft", "energy_above_hull_meV_per_atom": 53, "magnetic_order": "none"}, "notes_on_the_results": {"notes": ["Where the gap without exact exchange is narrow or closed, as it is here, HSE06's electronic permittivity can be far off."]}, "run_times": {"this_property": ["HSE06 single point (4 atoms, 4×4×4 k-mesh): 4 s on 16 vCPUs (AMD EPYC).", "HSE06 DFPT permittivity and Born charges with their ground state (4 atoms, 4×4×4 k-mesh, 4×4×4 k-mesh for the field's response in a reduced basis, 8×8×8 k-mesh for the sum of the electric susceptibility, 3×3×3 k-mesh for the exact exchange in that response): 69 s on 16 vCPUs (Intel Xeon).", "Together these used 19 vCPU-minutes."]}}